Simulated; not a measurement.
{"formula": "ZnBeTe2", "space_group": "Pmn2_1", "property": "piezoelectric response", "method": {"name": "r²SCAN+rVV10, from the Berry phases and stresses of strained cells, the Born charges and the vibrations at Γ, at 0 K, with the response to a field in r²SCAN", "program": "dft", "known_error": "In our tests of r²SCAN on three crystals like wurtzite, d₃₃ was 2 to 20% from the measured one, and a soft crystal's coefficients, or those whose electrons' and atoms' parts largely cancel, can be much further off."}, "notes": ["The coefficients are the independent ones of one domain, in Voigt's notation, with x along a and y in the plane of a and b. e is for a held strain, and d for a free crystal.", "The values leave out spin–orbit coupling.", "The remaining notes are on the crystal's structure and ground state.", "The gap in r²SCAN+rVV10 is typically 20 to 30% too narrow, by our tests.", "With spin–orbit coupling a gap in r²SCAN+rVV10 is usually too narrow, so it needn't be nearer the real one than the gap without."], "caution": "Some of these results are doubtful; see the notes after them.", "structure": {"cell": {"a": 4.121, "b": 7.19, "c": 6.796}, "sites": [["Zn", "2a", 0, 0.0901, 0], ["Be", "2a", 0, 0.4222, 0.4972], ["Te", "2a", 0, 0.1013, 0.3837], ["Te", "2a", 0, 0.4316, 0.8623]], "relaxed_in": "r²SCAN+rVV10", "starting_structure": "a calculated one from the Alexandria database"}, "values": {"largest_longitudinal_e_C_per_m2": 0.18, "largest_longitudinal_d_pC_per_N": 1.8, "largest_shear_d_pC_per_N": 2.1, "size_of_hydrostatic_d_pC_per_N": 0.5, "largest_longitudinal_g_mV_m_per_N": 21.3, "largest_thickness_coupling_k2_percent": 0.3, "largest_shear_thickness_coupling_k2_percent": 0.2, "largest_clamped_film_e31f_C_per_m2": 0.09, "largest_harvesting_figure_GPa": 0.1, "e_C_per_m2": {"e15": 0.04, "e24": 0.01, "e31": 0.04, "e32": 0.05, "e33": -0.18}, "d_pC_per_N": {"d15": 1.6, "d24": 0.5, "d31": 0.5, "d32": 0.7, "d33": -1.8}, "elastic_constants_GPa": {"C11": 101, "C12": 38.7, "C13": 24.4, "C22": 105, "C23": 26.5, "C33": 119, "C44": 27.0, "C55": 25.3, "C66": 32.3}}, "ground_state": {"method": "r²SCAN+rVV10", "program": "dft", "energy_above_hull_meV_per_atom": 24, "magnetic_order": "none"}, "notes_on_the_results": {"notes": ["The longitudinal e is largest in size along c, at −0.18 C/m². Of that, −0.72 comes from the electrons with the atoms held, and +0.54 from the atoms' shifts.", "A plate's most nearly longitudinal thickness vibration has a coupling k² of up to 0.3%, with the plate's normal along c. Along it, the static permittivity with the cell held is 9.3, and the stiffness against stretching is 119 GPa. A shear thickness vibration's k² is up to 0.2%, with the normal along (x, y, z) = (0.58, 0.00, 0.81). Its motion is along (x, y, z) = (0.90, 0.00, −0.44), with an e of 0.08 C/m² in size and a stiffness at zero field of 39.3 GPa. The static permittivity along that normal is 9.2.", "In a film that its substrate holds in the plane, the transverse coefficient e₃₁,f, which is the charge on its faces for a stretch in the plane, is up to 0.09 C/m² in size, with the film's normal along (x, y, z) = (0.90, 0.00, 0.44). With that normal, e₃₁,f is −0.09 C/m² for a stretch along (x, y, z) = (−0.44, 0.00, 0.90), against +0.01 for one across that. Of the −0.09, −0.57 comes from the electrons with the atoms held, and +0.48 from the atoms' shifts. The harvesting figure e₃₁,f²/ε is up to 0.1 GPa, with the normal along (x, y, z) = (0.90, 0.00, 0.43), where the film's relative permittivity is 9.1.", "In size, the largest longitudinal d is 1.8 pC/N, along c. The largest voltage coefficient g of a plate with electrodes on its faces, which is d over the free crystal's permittivity, both along its normal, is 21.3 mV m/N, along c. The largest shear coefficient of any cut is 2.1 pC/N in size, with the field along (x, y, z) = (0.52, 0.00, 0.86), and the shear in a plane that contains the field. The hydrostatic coefficient, which is the polarisation that an equal pressure on all sides gives, is 0.5 pC/N in size. For a field along the polar axis, in whichever sense gives the larger result, the least of the three principal strain coefficients is −0.7 pC/N. That is no further from zero than its error of 0.8 pC/N, so its sign isn't settled.", "The electrons' and the atoms' parts largely cancel, so e and the figures that follow from it are rough."]}, "run_times": {"this_property": ["r²SCAN+rVV10 finite-difference Γ-point phonons with their ground state (8 atoms, 72 k-points): 53 s on 16 vCPUs (AMD EPYC).", "r²SCAN DFPT permittivity and Born charges with their ground state (8 atoms, 72 k-points, further k-points of its own for the field's response): 33 s on 16 vCPUs (AMD EPYC).", "r²SCAN+rVV10 single point with Berry-phase polarisation, 7 runs (8 atoms, 96 k-points): 69 to 87 s each on 4 vCPUs (AMD EPYC), summing to 9.1 min.", "Together these used 59 vCPU-minutes."]}}